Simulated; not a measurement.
{"formula": "CdZnSe2", "space_group": "I-42d", "property": "electronic permittivity and Born charges", "method": {"name": "HSE06 perturbation theory, with the ions held, on the structure from r²SCAN+rVV10", "program": "dft", "known_error": "In our tests of HSE06 on 19 crystals without moments, the electronic permittivity was typically 2% from the measured one, and at worst 35% too low."}, "notes": ["Those differ slightly, which adds to the error of any difference between the runs, and can by itself fail a check.", "The indices and the reflectance, at normal incidence, hold well below the gap and above the vibrations, and the polarisability is by Clausius and Mossotti's relation. A single permittivity is a mean over directions, and the single index and the reflectance follow from the mean electronic permittivity. The principal indices are listed lowest first, and the birefringence is their spread.", "Tensors have x along a and y in the plane of a and b, and a Born tensor is that of the atom at its site's listed position, with a row for each direction of the field.", "The structure's stability wasn't tested in HSE06.", "The remaining notes are on the crystal's structure and ground state.", "The gap in r²SCAN+rVV10 is typically 20 to 30% too narrow, by our tests."], "caution": "Some of these results are doubtful; see the notes after them.", "values": {"electronic_permittivity": 6.09, "refractive_index": 2.47, "principal_refractive_indices": [2.452, 2.475, 2.475], "birefringence": 0.023, "reflectance_below_the_gap": 0.179, "electronic_polarisability_Å3_per_formula_unit": 15.1, "electronic_permittivity_tensor": [[6.12, 0, 0], [0, 6.12, 0], [0, 0, 6.01]], "born_charges_e": [{"site": "Cd", "mean": 2.2, "tensor": [[2.25, -0.05, 0], [0.05, 2.25, 0], [0, 0, 2.11]]}, {"site": "Zn", "mean": 2.08, "tensor": [[2.05, 0.05, 0], [-0.05, 2.05, 0], [0, 0, 2.14]]}, {"site": "Se", "mean": -2.14, "tensor": [[-2.14, 0, 0], [0, -2.16, 0.15], [0, 0.1, -2.12]]}]}, "structure": {"cell": {"a": 5.895, "c": 11.604}, "sites": [["Cd", "4a", 0, 0, 0], ["Zn", "4b", 0, 0, 0.5], ["Se", "8d", 0.278, 0.25, 0.125]], "relaxed_in": "r²SCAN+rVV10", "starting_structure": "a calculated one from the Alexandria database"}, "ground_state": {"method": "r²SCAN+rVV10", "program": "dft", "energy_above_hull_meV_per_atom": 4, "magnetic_order": "none"}, "notes_on_the_results": {"notes": ["The field's k-mesh was a little too coarse. So HSE06's response is corrected by two thirds of the change that r²SCAN shows from that mesh to a converged one, since HSE06's electronic permittivity changed by about that share in our tests. Uncorrected, the mean electronic permittivity is 5.91.", "Where the gap without exact exchange is narrow or closed, as it is here, HSE06's electronic permittivity can be far off."]}, "run_times": {"this_property": ["HSE06 single point (8 atoms, 36 k-points): 14 s on 16 vCPUs (AMD EPYC).", "HSE06 DFPT permittivity and Born charges with their ground state (8 atoms, 36 k-points): 9.3 min on 16 vCPUs (AMD EPYC).", "r²SCAN DFPT permittivity and Born charges with their ground state (8 atoms, 36 k-points): 1.9 min on 4 vCPUs (AMD EPYC).", "r²SCAN DFPT permittivity and Born charges with their ground state (8 atoms, 147 k-points, 147-point k-mesh for the density and further k-points of its own for the field's response): 32 s on 16 vCPUs (AMD EPYC).", "Together these used 2.8 vCPU-hours."]}}